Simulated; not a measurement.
{"formula": "C6H8BrNO", "space_group": "P2_1/c", "property": "band gap", "method": {"name": "HSE06, without phonons or spin–orbit coupling, but for the values that name the coupling", "program": "dft", "known_error": "In our tests on crystals of molecules or rare-gas atoms, HSE06's gap was 2 to 4.6 eV narrower than our G₀W₀'s and 3.8 narrower than one measured band gap, though 0.3 above one edge of absorption."}, "notes": ["HSE06's band edges were sought on its k-mesh, at points where the ground state's bands lie at or near their edges, and where its own levels pointed to a narrower gap. So a place that symmetry doesn't fix is usually taken from those bands, and is only rough.", "Coordinates of k are in the reciprocal axes of the conventional cell."], "values": {"band_gap_eV": 4.77, "gap_type": "indirect", "valence_top_at": "Γ", "conduction_bottom_at": "near k = (0.5, 0.33, 0)", "least_direct_gap_eV": 4.96, "least_direct_gap_at": "near k = (0.42, 0.33, 0.08)", "band_gap_with_spin_orbit_eV": 4.77}, "structure": {"cell": {"a": 7.408, "b": 6.158, "c": 16.823, "beta": 111.46}, "sites": [["C", "4e", 0.1725, 0.1152, 0.2106], ["C", "4e", 0.1715, 0.1114, 0.2931], ["C", "4e", 0.2451, 0.2019, 0.6847], ["C", "4e", 0.2413, 0.2135, 0.8477], ["C", "4e", 0.3159, 0.0243, 0.7374], ["C", "4e", 0.3122, 0.0311, 0.8196], ["H", "4e", 0.119, 0.5204, 0.6674], ["H", "4e", 0.1171, 0.5304, 0.8152], ["H", "4e", 0.1237, 0.2291, 0.0564], ["H", "4e", 0.2406, 0.2162, 0.912], ["H", "4e", 0.2495, 0.0389, 0.5769], ["H", "4e", 0.3701, 0.2225, 0.0975], ["H", "4e", 0.3693, 0.6186, 0.2153], ["H", "4e", 0.3339, 0.6472, 0.4183], ["O", "4e", 0.3794, 0.646, 0.3699], ["N", "4e", 0.2477, 0.1974, 0.5985], ["Br", "4e", 0.2169, 0.7108, 0.5182]], "relaxed_in": "r²SCAN+rVV10", "starting_structure": "a measured one from the Crystallography Open Database"}, "ground_state": {"method": "r²SCAN+rVV10", "program": "dft", "energy_above_hull_meV_per_atom": 165, "band_gap_eV": 3.97, "magnetic_order": "none"}, "notes_on_the_results": {"notes": ["Spin–orbit coupling doesn't change the gap in r²SCAN on this structure, and so is taken not to change HSE06's."]}, "run_times": {"this_property": ["HSE06 single point with band energies (68 atoms, 8 k-points, bands at 6 k-points): 60 s on 32 vCPUs (Intel Xeon).", "r²SCAN single point, 2 runs (68 atoms): 6 s (18 k-points) and 10 s (60 k-points) on 16 vCPUs (AMD EPYC).", "r²SCAN single point with band energies, 3 runs (68 atoms, 18 k-points): from 7 s (bands at 9 k-points) to 14 s (bands at 45 k-points) on 16 vCPUs (AMD EPYC), summing to 30 s.", "r²SCAN+SOC single point with band energies (68 atoms, 18 k-points, with a search for the band edges over many further k-points): 30 s on 16 vCPUs (AMD EPYC).", "Together these used 52 vCPU-minutes.", "Of these, the runs added for a study of the band edges with spin–orbit coupling (methods run: r²SCAN, r²SCAN+SOC) used 20 vCPU-minutes.", "A calculation may also rest on runs that weren't added for it."]}}